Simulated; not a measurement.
{"formula": "VRu", "space_group": "Pm-3m", "property": "surface energy and work function", "of": {"face": "(1 0 0)", "terminations": ["Ru, with V at 1.50 Å beneath it as cut", "V, with Ru at 1.50 Å beneath it as cut"]}, "method": {"name": "r²SCAN on a slab", "program": "dft", "known_error": "In our r²SCAN tests on four faces of Fe and Ni, work functions were 0.25 to 1.0 eV too low, and Fe's mean surface energy matched measurement; other magnets' are untested."}, "notes": ["The slab was started in the crystal's magnetic order, and no other was tried at the face.", "The surface stress is rough: in our test on one face of a metal, it went from 0.8 to 1.9 N/m with the mesh and the thickness.", "The moments are sizes, for each element's outermost atoms, however deep those lie. Each is within a sphere whose radius is about 0.4 of its atom's shortest bond, so a change in that bond at the face changes the value by that alone.", "The cut breaks 44.5 V–Ru (2.60 Å), 11.1 Ru–Ru (3.00 Å) and 11.1 V–V (3.00 Å) bonds per nm², for the two new faces together.", "The slab's two sides differ, so its energy and stress are their means, and any pair of numbers is in the order of the terminations.", "The slab is bare and stoichiometric. A learned potential (PET-OMat) chose its cut and starting positions, from which r²SCAN relaxed it, with its middle held. A reconstruction may have been missed, and no other thickness was tried.", "The remaining notes are on the crystal's structure and ground state.", "A real form can lie above another if it is made at high pressure or temperature. DFT can also misrank two forms, as r²SCAN puts rutile above anatase, and hcp Co above bcc.", "r²SCAN can give a metal moments that are too large, or that the real one lacks, and can choose the wrong order."], "structure": {"cell": {"a": 2.997}, "sites": [["V", "1a", 0, 0, 0], ["Ru", "1b", 0.5, 0.5, 0.5]], "relaxed_in": "r²SCAN", "starting_structure": "a calculated one from the Materials Project", "slab": {"atoms": 10, "thickness_A": 15.0, "surface_cell": {"a": 3.0, "b": 3.0, "gamma": 90.0}}}, "values": {"mean_surface_energy_J_per_m2": 2.64, "work_function_eV": [4.1, 3.58], "mean_tensile_surface_stress_averaged_over_directions_N_per_m": 2.5, "outer_atoms_move_out_from_slab_middle_A": [{"Ru": -0.23}, {"V": 0.0}], "moment_within_spheres_of_topmost_atoms_μB": [{"V": 0.32}, {"V": 2.02}], "their_moment_within_spheres_in_the_crystal_μB": [{"V": 0.93}, {"V": 0.93}]}, "ground_state": {"method": "r²SCAN", "program": "dft", "energy_above_hull_meV_per_atom": 16, "magnetic_order": "ferromagnetic"}, "notes_on_the_results": {"notes": ["Another cut of this face gives 2.97 J/m².", "The remaining notes are on the crystal's structure and ground state.", "Another structure of this formula, one from OQMD in space group Pmma, lies 6 meV per atom below the crystal."]}, "run_times": {"this_property": ["The learned potential PET-OMat, screening and relaxations of candidate slabs, 3 runs (at most 96 atoms): from 24 s (1 face) to 34 s (7 faces) on 16 vCPUs (AMD EPYC), summing to 82 s.", "r²SCAN relaxation in a fixed cell, 5 runs (spin-polarised, cell with vacuum): from 64 s (14 atoms, 81 k-points, 5 steps) to 13 min (28 atoms, 45 k-points, 7 steps) on 16 vCPUs, summing to 24 min.", "r²SCAN single point, 5 runs (spin-polarised, cell with vacuum): from 53 s (14 atoms, 169 k-points) to 8.2 min (28 atoms, 104 k-points) on 16 vCPUs (AMD EPYC), summing to 13 min.", "r²SCAN single point, 5 runs (spin-polarised): from 15 s (2 atoms, 7,942 k-points) to 2.2 min (4 atoms, 3,952 k-points) on 4 vCPUs (AMD EPYC), summing to 4.2 min.", "Together these used 11 vCPU-hours.", "These runs were for 5 cuts of its faces together."]}}